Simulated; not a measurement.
{"material": "amorphous Si₃N₄", "defect": "As in place of Si", "method": "These results are calculated by density functional theory, in the hybrid HSE06 unless a key names another functional. The film is modelled by 6 periodic cells, with no surface, which were chosen from 32 for a low energy, a wide gap and few dangling bonds. First learned NEP potentials quenched them from the melt at about 20 K/ps and a chosen density, with springs against gas molecules, and the learned PET-MAD-S 1.6 annealed those. r²SCAN then aged each by keeping whichever of over 100 local disturbances lowered it, and r²SCAN+rVV10 relaxed it to zero stress. Plain r²SCAN then relaxed its atoms once more. Each site is a random Si atom of a cell. The film only relaxes about the defect, and isn't melted or annealed with it, so an impurity that was there during growth may be bonded otherwise. Our plane-wave PAW DFT code relaxed each charge at fixed volume and spin, first in r²SCAN (500 eV) from distorted starts and from the neighbouring charges' structures, and then in HSE06 (450 eV) from the best of those, at Γ. Spin–orbit coupling and zero-point motion are left out. Charged cells have Kumagai and Oba's correction, and vertical levels that of Gake et al., both in our own code, with the film's dielectric constants from perturbation theory in r²SCAN, at Γ in one to three of its cells.", "known_error": "In our tests, mostly on vacancies, H and main-group guests in oxides and nitrides, a site's thermodynamic level in HSE06 moved by 0.05 eV in VASP at the same structures (root mean square), by 0.2 in a cell four times as large, and by 0.2 with 60% more starts, which moved a mean of six sites by 0.1. Most hardly moved, and a few by 1 eV or more. Those starts moved HSE06's vertical levels by 0.4 eV, and formation energies in both HSE06 and r²SCAN by 0.2, apart from two sites in Si₃N₄. Where we compared them, HSE06's gaps of such cells lay from about 1.5 eV under measured ones (SiO₂ and AlN) to about 1 over (Nb₂O₅), so whether a level near an edge is in a real film's gap isn't settled.", "check_against_measurements": "We found no measured level of an identified defect in an amorphous nitride. In HSE06, eleven vertical levels in amorphous oxides were 0.9 eV from measured absorption, photoemission and detrapping energies (root mean square), which misses our bar of 0.6, though an absorption also has the attraction that these leave out. The error in a change was 1.2 eV, against 2.1 for predicting none. HSE06's thermodynamic levels in two silicate glasses failed against redox potentials in melts: under 80% of pairs were in order, and changes were worse than predicting none. A melt compensates each charge and these cells don't, and the errors follow the defect's charge, by about 1 eV for each unit.", "definitions": "A level is the Fermi level at which two relaxed charges are equal in energy, whatever barrier lies between them. A vertical level keeps the atoms of its first charge, and has no attraction between electron and hole. Each method's edges are its own highest filled and lowest empty levels of the same cell with nothing added. They can be tail states, and they and the film's own traps can lie on the miscoordinated atoms that a fast quench leaves. U is the level at which a charge gains an electron less that at which it loses one. It is given only at sites where every carrier is on or beside the defect, and the spin on the As changes in both steps with no bond between anions made or broken, so its mean needn't be the difference of the mean levels. A carrier counts as spread if under about half of it lies in a sphere of 15 atoms' volume. So small a cell can't hold a shallow, hydrogen-like state. A state with no unpaired electron is spin-restricted. Each method has its own state of each charge, which is the lowest that it found, except that one with a spread carrier has to be 0.7 eV lower to count, and one with a carrier trapped elsewhere 0.5 eV. Charges that weren't tried can be lower, as the film itself can trap further carriers. A bond is any contact within 0.45 Å of the covalent radii's sum that no third atom bridges at over 80°. Formation energies have the Fermi level at the method's own valence edge, and exchange atoms with black As and Si. They leave out what the glass itself gained, where undoing the defect shows a gain. If the As held all the change, its formal valence would be the charge plus 4. An atom's spin or share is that in its Voronoi cell.", "charges_tried": ["+1", "0", "−1"], "site": "1 of 6", "place_angstrom": [4.17, 4.9, 0.93], "bonds_of_the_Si_that_was_there_in_r2scan": "N at 1.66, N at 1.74, N at 1.74, N at 1.80 Å", "the_host_cells_atoms_by_number_of_bonds_in_r2scan": {"N": {"2": 2, "3": 59, "4": 3}, "Si": {"4": 47, "5": 1}}, "structure_before_relaxing_made_from_the_r2scan_host": {"lattice_angstrom": [[10.575, -0.064, 0.261], [-0.064, 10.598, 0.263], [0.263, 0.264, 11.013]], "positions_angstrom": {"N1": [5.86, 10.84, 11.1], "N2": [1.04, 10.21, 10.11], "N3": [1.37, 6.85, 0.72], "N4": [6.43, 2.37, 1.78], "N5": [6.8, 9.66, 8.43], "N6": [8.39, 6.2, 10.45], "N7": [9.11, 1.7, 3.11], "N8": [3.41, 5.21, 10.64], "N9": [2.42, 2.71, 6.55], "N10": [6.67, 8.37, 11.04], "N11": [2.14, 8.82, 8.37], "N12": [4.31, 4.57, 7.54], "N13": [10.57, 7.93, 3.21], "N14": [2.46, 6.14, 8.75], "N15": [5.8, 4.85, 0.33], "N16": [7.61, 4.13, 3.67], "N17": [10.26, 10.36, 1.89], "N18": [6.0, 1.8, 7.98], "N19": [4.03, 0.7, 6.29], "N20": [7.78, 2.88, 6.27], "N21": [1.61, 2.52, 3.01], "N22": [7.38, 2.46, 10.07], "N23": [0.66, 5.0, 5.82], "N24": [8.38, 9.47, 3.97], "N25": [6.26, 0.21, 5.34], "N26": [8.85, 6.24, 7.53], "N27": [10.48, 2.3, 5.57], "N28": [8.78, 1.52, 8.12], "N29": [8.35, 6.68, 4.36], "N30": [3.2, 0.76, 8.81], "N31": [2.04, 1.33, 0.42], "N32": [7.31, 10.53, 1.84], "N33": [10.16, 8.44, 5.83], "N34": [1.06, 0.19, 6.83], "N35": [1.49, 5.61, 3.24], "N36": [4.04, 6.52, 1.69], "N37": [0.43, 5.0, 10.42], "N38": [5.37, 7.15, 4.33], "N39": [10.44, 2.09, 10.45], "N40": [3.53, 3.65, 1.97], "N41": [6.86, 6.54, 2.11], "N42": [10.54, 3.8, 8.13], "N43": [7.3, 8.27, 6.18], "N44": [0.49, 6.99, 7.58], "N45": [6.46, 5.39, 5.93], "N46": [9.54, 5.72, 2.01], "N47": [3.12, 4.54, 4.73], "N48": [3.68, 8.89, 10.78], "N49": [2.29, 3.32, 9.22], "N50": [8.63, 10.54, 10.34], "N51": [7.07, 4.43, 8.45], "N52": [9.64, 9.11, 8.41], "N53": [4.94, 8.86, 2.1], "N54": [4.69, 2.59, 10.42], "N55": [8.99, 0.14, 5.95], "N56": [4.15, 0.78, 2.23], "N57": [5.3, 2.98, 5.49], "N58": [2.66, 7.0, 5.89], "N59": [3.76, 9.32, 4.57], "N60": [6.28, 6.78, 8.38], "N61": [2.3, 9.06, 2.24], "N62": [4.75, 8.52, 6.75], "N63": [8.3, 3.71, 0.99], "N64": [0.56, 10.64, 4.13], "Si65": [5.8, 1.62, 9.67], "Si66": [0.72, 9.53, 2.73], "Si67": [7.63, 9.87, 5.49], "Si68": [2.42, 4.09, 3.21], "Si69": [3.72, 9.75, 2.94], "Si70": [4.95, 8.96, 0.35], "Si71": [2.12, 7.3, 7.59], "Si72": [2.7, 9.78, 9.67], "Si73": [0.77, 0.85, 11.01], "Si74": [7.39, 2.81, 8.03], "Si75": [10.58, 10.13, 5.98], "Si76": [6.89, 6.89, 5.23], "Si77": [8.92, 1.62, 9.87], "Si78": [9.34, 8.07, 4.35], "Si79": [0.84, 3.38, 6.35], "Si80": [9.26, 5.02, 0.46], "Si81": [5.87, 5.29, 7.54], "Si82": [10.4, 5.42, 7.49], "Si83": [5.35, 7.23, 2.63], "Si84": [7.79, 5.95, 8.82], "Si85": [7.97, 2.89, 2.5], "Si86": [0.63, 3.56, 9.45], "Si87": [6.81, 3.87, 5.22], "Si88": [6.26, 8.34, 7.6], "Si89": [1.91, 5.74, 4.95], "Si90": [9.7, 7.76, 7.34], "Si91": [5.56, 1.5, 6.33], "Si92": [8.32, 10.19, 8.65], "Si93": [6.71, 3.36, 0.37], "Si94": [8.81, 0.06, 2.5], "Si95": [3.34, 4.7, 8.97], "Si96": [7.46, 9.94, 11.36], "Si97": [8.1, 5.7, 3.0], "Si98": [3.16, 2.06, 9.98], "Si99": [0.45, 6.52, 2.19], "Si100": [6.74, 6.39, 0.4], "Si101": [1.89, 6.0, 10.43], "Si102": [9.05, 1.78, 6.37], "Si103": [2.88, 2.01, 1.82], "Si104": [3.81, 3.69, 6.05], "Si105": [0.2, 1.76, 3.68], "Si106": [4.66, 10.0, 5.84], "Si107": [2.61, 1.06, 7.12], "Si108": [0.65, 9.73, 8.48], "Si109": [2.79, 7.73, 1.17], "Si110": [4.08, 7.78, 5.33], "Si111": [5.81, 0.81, 1.54], "As112": [4.17, 4.9, 0.93]}}, "gap_in_hse06_ev": 4.44, "gap_in_r2scan_ev": 3.48, "levels": [{"charges": "+1/0", "above_valence_edge_in_hse06_ev": 2.9, "below_conduction_edge_in_hse06_ev": 1.54, "above_valence_edge_in_r2scan_ev": 2.12}, {"charges": "0/−1", "above_valence_edge_in_hse06_ev": 2.38, "below_conduction_edge_in_hse06_ev": 2.06, "above_valence_edge_in_r2scan_ev": 1.79}, {"charges": "+1/−1", "above_valence_edge_in_hse06_ev": 2.64, "below_conduction_edge_in_hse06_ev": 1.8, "above_valence_edge_in_r2scan_ev": 1.96}], "vertical_levels": [{"from_charge": "0", "to_charge": "+1", "above_valence_edge_in_hse06_ev": 1.25, "below_conduction_edge_in_hse06_ev": 3.19}, {"from_charge": "0", "to_charge": "−1", "above_valence_edge_in_hse06_ev": 3.97, "below_conduction_edge_in_hse06_ev": 0.47}, {"from_charge": "−1", "to_charge": "0", "above_valence_edge_in_hse06_ev": 0.69, "below_conduction_edge_in_hse06_ev": 3.75}], "u_by_charge_in_hse06_ev": {"0": -0.52}, "states_in_hse06": [{"charge": "+1", "unpaired_electrons": 0, "lowest_of_the_charges_tried_at_fermi_levels": "below 2.64 eV", "formation_energy_in_r2scan_ev": 3.35, "correction_included_in_hse06_ev": 0.31, "bonds_of_the_added_As": "N at 1.70, N at 1.78, N at 1.78, N at 1.83 Å", "unpaired_electrons_tried_in_either_method": [0], "starts": {"HSE06": 1, "r²SCAN": 7}, "largest_force_ev_per_angstrom": 0.031}, {"charge": "0", "unpaired_electrons": 1, "carriers": "on or beside the defect", "formation_energy_in_r2scan_ev": 5.47, "bonds_of_the_added_As": "N at 1.77, N at 1.86, N at 1.93, N at 1.96 Å", "atoms_with_most_spin": [{"atom": "As112", "spin": 0.33}, {"atom": "N15", "spin": 0.24, "from_the_added_atom_angstrom": 2.0, "bonds": "Si at 1.74, Si at 1.78, As at 1.96 Å"}, {"atom": "N40", "spin": 0.18, "from_the_added_atom_angstrom": 1.9, "bonds": "Si at 1.69, Si at 1.72, As at 1.86 Å"}, {"atom": "N36", "spin": 0.11, "from_the_added_atom_angstrom": 1.9, "bonds": "Si at 1.75, Si at 1.78, As at 1.93 Å"}], "unpaired_electrons_tried_in_either_method": [1], "starts": {"HSE06": 1, "r²SCAN": 11}, "largest_force_ev_per_angstrom": 0.037, "relaxed_positions_of_atoms_that_moved_over_0.15_angstrom": {"N15": [5.96, 4.92, 0.03], "N40": [3.26, 3.58, 1.93], "As112": [4.31, 4.86, 1.08]}}, {"charge": "−1", "unpaired_electrons": 0, "carriers": "on or beside the defect", "lowest_of_the_charges_tried_at_fermi_levels": "above 2.64 eV", "formation_energy_in_r2scan_ev": 7.26, "correction_included_in_hse06_ev": 0.09, "bonds_of_the_added_As": "N at 1.79, N at 1.83, N at 1.96 Å", "unpaired_electrons_tried_in_either_method": [0, 2], "starts": {"HSE06": 1, "r²SCAN": 17}, "largest_force_ev_per_angstrom": 0.017, "relaxed_positions_of_atoms_that_moved_over_0.15_angstrom": {"N4": [6.45, 2.52, 1.61], "N6": [8.76, 6.51, 10.48], "N8": [3.57, 5.3, 10.65], "N15": [6.38, 5.08, -0.44], "N20": [7.7, 2.76, 6.17], "N26": [8.82, 6.24, 7.68], "N37": [0.56, 4.98, 10.5], "N40": [3.2, 3.64, 1.94], "N51": [7.13, 4.39, 8.25], "Si68": [2.26, 4.05, 3.26], "Si80": [9.38, 5.13, 0.47], "Si84": [7.68, 5.87, 9.02], "Si93": [6.87, 3.54, 0.2], "Si100": [7.0, 6.53, 0.33], "Si111": [5.78, 0.96, 1.45], "As112": [4.33, 4.8, 1.08]}}]}